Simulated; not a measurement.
{"formula": "Cs2PdAuBr6", "space_group": "I4/mmm", "property": "optical response and colour of a metal", "method": {"name": "r²SCAN+rVV10", "program": "dft", "known_error": "In our tests on 21 metals, its reflectance near 633 nm missed the measured one by 4 percentage points in the median, but by 19 to 28 in copper, TiN and AuAl₂, and in an earlier test by 38 in VN."}, "notes": ["The spectrum is that of independent particles, without local fields or spin–orbit coupling. The free electrons' damping isn't calculated, but taken as 0.1 eV. The transitions between bands are smeared by 0.1 eV, and their lifetimes, which would smooth peaks and dips, are left out.", "A reflectance is a flat surface's at normal incidence, and the colour is that of its mirror reflection in daylight. They and ε are means over polarisations. The film is free-standing and has that mean ε, and the sunlight is AM1.5G. The sphere is far smaller than the wavelength, and a value for a range is a mean over photon energy. The dip is the lowest clear local minimum from 390 to 750 nm, and its place is only rough.", "The lowest plasmon is taken as the first energy at which ε₁ rises through zero with an ε₂ under 2, or under 5 if that zero is sharp. The strongest peak of energy loss can lie far higher."], "caution": "The crystal's structure or ground state is in some doubt; see the notes after the results.", "structure": {"cell": {"a": 7.426, "c": 10.96}, "sites": [["Cs", "4d", 0, 0.5, 0.25], ["Pd", "2a", 0, 0, 0], ["Au", "2b", 0, 0, 0.5], ["Br", "4e", 0, 0, 0.2281], ["Br", "8h", 0.2518, 0.2518, 0]], "relaxed_in": "r²SCAN+rVV10", "starting_structure": "a calculated one, made by putting other elements into a structure from the Materials Project or the Crystallography Open Database and relaxing it with the learned potential PET-OMat"}, "values": {"unscreened_plasma_energy_of_free_electrons_eV": 3.36, "least_unscreened_plasma_energy_over_polarisations_eV": 1.53, "polarisation_of_plasmon_and_onset": "across c", "lowest_plasmon_eV": 2.65, "interband_onset_eV": null, "width_of_clear_window_above_plasmon_eV": 0.0, "reflectance_percent": {"450 nm": 12, "550 nm": 25, "633 nm": 41, "650 nm": 45}, "permittivity_at_633_nm": {"ε1": -1.4, "ε2": 3.1}, "dip_in_reflectance": {"wavelength_nm": 410, "reflectance_percent": 4}, "interband_ε2": {"0.5 eV": 2.0, "0.75 eV": 5.6, "1 eV": 11, "1.25 eV": 7.3, "1.5 eV": 6.4, "2 eV": 2.9, "3 eV": 0.85, "5 eV": 0.73}, "plasmonic_quality_−ε1/ε2_at_633_nm": 0.45, "colour_CIELAB": {"L*": 59, "a*": 6, "b*": 27, "C*": 27}, "sunlight_absorbed_by_an_opaque_piece_percent": 56, "daylight_through_a_10_nm_film_percent": 75, "width_of_hyperbolic_range_eV": 0.33, "absorption_of_a_small_sphere_in_water_um2_per_um3": {"400 to 700 nm": 32, "700 to 1350 nm": 21}, "mean_interband_ε2_from_800_to_2500_nm": 7.0}, "ground_state": {"method": "r²SCAN+rVV10", "program": "dft", "energy_above_hull_meV_per_atom": 10, "magnetic_order": "none"}, "notes_on_the_results": {"notes": ["The free electrons' plasma energy is 3.36 eV (4.0 across c and 1.5 along c). The plasmon is given for light polarised across c, where the crystal conducts best. With the transitions between bands, the lowest plasmon lies at 2.65 eV, where that polarisation's ε₁ rises through zero and ε₂, with the free electrons' part, is 1.5. By axis, the lowest plasmons are: 2.65 eV across c and none under 8 eV (a zero at 0.44 eV is too damped) along c.", "Up to 8 eV, the mean ε₂ of the transitions between bands has local peaks of 12 at 1.0 eV and 2.3 at 3.7 eV. For light polarised across c, the ε₂ of the transitions between bands is already over 1 at 0.3 eV, the lowest energy that is looked at, so no onset is given. But it falls under 1 higher up. Counting only energies below 5 eV, it stays there longest from 2.79 eV, and that stretch ends at 3.28 eV. It is over 1 at the plasmon, so no clear window, in which it would stay under 1, opens there.", "At 633 nm, depending on the polarisation, it reflects 42% across c and 39% along c, a contrast of 3 points.", "Between 0.5 and 5 eV, a small sphere of it in water absorbs with its most prominent peak at 1.76 eV, where its cross-section for each volume is 60 μm² per μm³ and ε is −2.9 + 2.2i for the polarisation that absorbs most. The sphere's plasmon needs ε₁ near −3.5 and a small ε₂.", "From 0.49 eV to 0.82 eV the crystal is hyperbolic: ε₁ is negative for one polarisation and positive for another, and in both larger in size than ε₂. The loss matters least at 0.56 eV, where ε is −38 + 12i across c and 5.3 + 1.7i along c. Its lower end is set by the positive ε₁, and just beyond it ε is 2.2 + 2.2i along c. Its upper end is set by the negative ε₁, and just beyond it ε is −12 + 12i across c.", "The remaining notes are on the crystal's structure and ground state.", "In our runs, under 1% of the halogen-rich crystals that began from a measured structure were metals without moments. So the real crystal may distort, split its valences or take moments, and have a gap, though HSE06 seldom opened one in such a metal's own structure."]}, "run_times": {"this_property": ["r²SCAN+rVV10 single point with independent-particle optics (10 atoms, 200 k-points, 100-point k-mesh for the optics, 136 bands, k·p interpolation between the k-points): 70 s on 4 vCPUs (Intel Xeon)."]}}